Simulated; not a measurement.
{"material": "amorphous SiO₂/largely crystalline HfO₂ with an oxide layer of 75% Ho and 25% Ti", "family": "dipole layers between amorphous silica and largely crystalline hafnia", "design": {"dopant": "Ti", "codopant": "Ho", "share": 75}, "added_cations_1e14_per_cm2": {"Ho": 5.44, "Ti": 1.81}, "method": "Learned potentials made this structure. NEP89 quenched the two films, and PET-MAD relaxed them, and then, with every mass set to 25 u, melted the middle of the stack at 5000 K, held it at 3200 K for 4.5 ps, cooled it to 1400 K in 9 ps and then to 100 K, and relaxed it. r²SCAN in our DFT code at 500 eV (PAW, Γ point, dipole correction) then relaxed it for up to 12 steps, towards 0.12 eV/Å. Atoms tagged 0 stayed where the potentials put them, and those tagged 2 moved as one body. The undoped stacks' and crystalline oxides' values were calculated beforehand in our DFT code, with the same PAW files. A threshold shift is the vacuum step of a blank, which is the same stack with a layer of HfO₂, less this stack's. The learned potential is poor for open 4f shells, so it melted Y in place of Ho, and only the DFT relaxation tells the two apart. There Ho is trivalent, with its 4f electrons held in the core, so their levels are left out of the gap.", "check_against_measurements": "This method missed its check: for six elements, differences between mean shifts were 0.32 V off, where 0.25 was allowed and predicting no change gives 0.44. That supports a large change's direction, and not its size. The other quantities are unchecked. No measured shift was compared for Ho. Measured with Ti alone, in other stacks: about +0.25 V for 1 nm of its oxide (Maeng et al., Applied Physics Letters 96, 082905, 2010).", "limits": "There is no silicon channel, gate metal or fixed charge, and the layer was put at the interface by hand. The potentials have no explicit long-range electrostatics. PET-MAD's energies favour large dipoles more than r²SCAN's do, so it probably exaggerates differences between layers. The slab's free faces can set its gap. The melt's height is fixed by an assumed volume for each oxide, which the added thickness mostly repeats.", "note": "This is one small glass. Its step scatters from glass to glass by 0.6 to 1.2 V, depending on the layer, so only the mean of many is a prediction. A state's shares are as our DFT code divides it among the atoms, and another division would give other shares.", "caution": "Some of these results are doubtful; see the notes after them.", "zero_of_the_shifts": "The blank only adds HfO₂ to HfO₂, which should shift nothing, yet its vacuum step lies 0.26 ± 0.05 V from that of the stack with no layer, for an unknown cause. So the zero of these shifts is unsure by about that much, and those from the blank were mostly more negative than the measured ones. This layer's mean shift is negative from the blank and positive from the stack with no layer, so the calculation doesn't show which way it moves a threshold.", "threshold_shift_of_all_cells_V": {"mean": -0.199, "standard_error": 0.074, "cells": 127, "mean_from_the_stack_with_no_layer": 0.061}, "r2SCAN": {"vacuum_step_hafnia_less_silica_eV": -1.622, "slab_gap_eV": 3.999, "highest_filled_state_shares": {"O": 0.95, "Si": 0.02, "Hf": 0.01, "Ho": 0.02, "Ti": 0.0}, "lowest_empty_state_shares": {"O": 0.22, "Si": 0.02, "Hf": 0.0, "Ho": 0.0, "Ti": 0.76}, "threshold_shift_V": -0.154, "largest_force_left_eV_per_angstrom": 0.098, "dopants": {"Ho": {"effective_coordination_number": 5.21, "oxygen_bond_angstrom": 2.238, "share_of_its_oxygens_on_Si": 0.62, "share_of_its_oxygens_on_Hf": 0.54}, "Ti": {"effective_coordination_number": 3.93, "oxygen_bond_angstrom": 1.825, "share_of_its_oxygens_on_Si": 0.5, "share_of_its_oxygens_on_Hf": 0.5}}, "Si_O_Si_bridges": 38, "oxygens_on_one_Si": 20, "O_O_bonds": 0}, "structure_from_the_learned_potentials": {"cell_angstrom": [10.5, 10.5, 30.0], "elements": "O O Si O Si Si Si O O O O Si O O O O O O O Si O Si O Si O Si Si O O Si O Si O O O O O Si O O Si O Si Si O O Si O O O O Si Si O O O Si O Si O O O O O O O O Si O Si Si O O O O O Hf O O Hf Hf Hf O O Hf O O O O O Hf O O Hf Hf Hf Hf O O O O O Hf O Hf O O O Hf O O O O O O O Hf Hf Hf Hf Hf O Hf Hf O O O O O O Hf O O Hf O O O Hf O O Hf O O O Ho O O O Ho O Ho O O O O Ti Ho Ho O O Ti Ho O O O", "tags": "101011100100100101101010100100100100001110111010000001001110011101100010112121111111211222211212121111211221211222221111112121111111211112211111111111111111111111111", "positions_angstrom": [[3.775, 1.197, 10.18], [4.858, 1.587, 7.869], [5.084, 6.964, 9.739], [4.294, 5.002, 6.947], [9.263, 5.026, 12.49], [3.491, 1.943, 11.633], [6.658, 5.233, 14.086], [9.667, 4.363, 6.351], [8.791, 8.791, 8.495], [1.884, 1.889, 11.755], [9.619, 6.216, 8.015], [8.195, 3.984, 6.972], [4.608, 5.937, 10.928], [8.882, 0.385, 5.4], [7.023, 5.058, 6.616], [8.626, 5.071, 10.987], [2.601, 3.229, 6.135], [2.954, 1.317, 16.329], [7.219, 0.672, 12.018], [2.325, 1.642, 6.236], [3.133, 7.912, 19.946], [7.65, 1.052, 6.246], [0.554, 7.788, 16.256], [9.894, 7.629, 8.751], [8.252, 1.038, 17.767], [5.708, 5.776, 7.204], [1.197, 8.036, 6.475], [3.859, 8.496, 12.502], [0.794, 8.129, 8.073], [0.125, 5.529, 6.921], [5.872, 8.214, 10.315], [8.999, 10.402, 8.5], [2.305, 1.253, 7.839], [5.65, 4.556, 13.008], [0.942, 1.291, 5.494], [7.701, 0.554, 7.798], [5.988, 5.991, 8.791], [3.509, 1.893, 8.746], [9.817, 1.189, 12.606], [1.21, 8.184, 11.998], [5.156, 4.507, 11.453], [0.524, 9.231, 5.623], [8.749, 0.774, 16.174], [3.191, 2.69, 15.401], [8.545, 2.581, 10.871], [8.339, 3.732, 8.569], [2.362, 8.266, 13.094], [3.242, 3.494, 8.756], [4.696, 9.592, 7.312], [5.389, 7.23, 6.542], [7.774, 2.646, 6.193], [4.857, 0.524, 6.611], [4.173, 8.086, 7.22], [6.324, 3.904, 10.487], [3.883, 7.493, 8.713], [3.593, 0.827, 5.627], [7.922, 3.854, 10.148], [5.057, 9.768, 21.392], [10.135, 7.841, 11.871], [1.544, 5.079, 7.581], [6.196, 0.616, 5.712], [1.968, 2.593, 14.335], [3.916, 3.484, 11.518], [9.977, 7.43, 10.331], [0.556, 6.672, 5.854], [9.144, 0.263, 10.077], [2.538, 6.847, 13.986], [10.387, 0.167, 5.98], [2.803, 8.039, 6.359], [2.924, 4.26, 7.35], [8.679, 1.072, 11.422], [10.269, 0.291, 7.59], [5.041, 2.788, 21.355], [8.53, 0.94, 21.757], [6.116, 4.532, 22.776], [2.406, 9.808, 18.124], [1.842, 6.278, 23.753], [5.064, 6.284, 21.328], [9.139, 8.918, 12.496], [1.553, 9.788, 19.997], [8.903, 4.465, 19.77], [3.997, 7.896, 18.087], [5.81, 8.123, 16.672], [8.513, 8.215, 21.78], [9.527, 1.029, 23.531], [4.919, 2.901, 18.205], [0.58, 7.995, 20.503], [6.115, 1.031, 22.783], [8.313, 2.779, 23.878], [3.171, 8.03, 23.714], [7.004, 6.284, 22.158], [3.029, 4.265, 16.089], [2.334, 6.179, 18.011], [1.842, 9.775, 23.757], [4.097, 8.024, 21.888], [7.005, 2.78, 22.158], [3.589, 4.379, 18.155], [8.311, 6.274, 23.873], [7.855, 6.295, 20.3], [7.555, 9.836, 19.865], [5.749, 0.775, 16.986], [3.073, 4.645, 20.066], [9.528, 4.53, 23.518], [3.218, 7.88, 16.264], [6.83, 9.704, 17.818], [3.167, 1.027, 23.704], [0.09, 2.772, 22.815], [8.377, 6.752, 15.804], [7.005, 9.781, 22.161], [8.506, 4.435, 21.81], [2.551, 6.306, 21.89], [8.31, 9.775, 23.884], [0.089, 6.277, 22.817], [0.089, 9.775, 22.826], [6.114, 8.031, 22.785], [0.802, 4.525, 24.591], [4.118, 4.537, 21.905], [4.113, 1.025, 21.88], [6.846, 6.325, 17.171], [1.552, 6.302, 19.989], [3.951, 0.983, 18.098], [10.071, 6.388, 18.779], [9.527, 8.03, 23.527], [9.057, 8.056, 19.806], [3.169, 4.531, 23.703], [7.944, 7.864, 18.088], [2.317, 2.806, 18.368], [3.214, 0.948, 20.017], [7.844, 4.725, 17.969], [10.007, 2.791, 19.143], [2.002, 6.209, 15.842], [2.556, 9.723, 21.871], [0.801, 1.03, 24.6], [9.111, 1.056, 19.755], [6.422, 6.838, 13.948], [6.096, 9.55, 13.836], [10.296, 0.73, 15.893], [1.841, 2.776, 23.751], [0.8, 8.024, 24.598], [10.072, 9.782, 19.101], [1.411, 2.84, 20.103], [7.651, 2.762, 20.13], [8.036, 9.812, 15.953], [2.559, 2.802, 21.883], [6.144, 1.246, 14.071], [4.956, 9.598, 18.618], [0.599, 1.017, 20.541], [8.126, 4.721, 13.613], [6.76, 2.882, 17.065], [0.462, 4.655, 20.461], [4.698, 8.071, 14.586], [0.279, 5.26, 16.152], [4.755, 2.604, 15.021], [2.176, 9.444, 14.175], [6.378, 4.866, 15.663], [9.859, 6.581, 16.882], [8.049, 8.369, 14.249], [5.425, 9.791, 11.601], [9.811, 6.52, 12.815], [4.414, 1.083, 12.617], [0.691, 2.348, 13.008], [1.482, 9.948, 16.103], [5.0, 6.039, 18.084], [10.471, 3.97, 12.68], [7.879, 1.905, 15.363]]}, "structure_after_r2SCAN": {"cell_angstrom": [10.5, 10.5, 30.0], "elements": "O O Si O Si Si Si O O O O Si O O O O O O O Si O Si O Si O Si Si O O Si O Si O O O O O Si O O Si O Si Si O O Si O O O O Si Si O O O Si O Si O O O O O O O O Si O Si Si O O O O O Hf O O Hf Hf Hf O O Hf O O O O O Hf O O Hf Hf Hf Hf O O O O O Hf O Hf O O O Hf O O O O O O O Hf Hf Hf Hf Hf O Hf Hf O O O O O O Hf O O Hf O O O Hf O O Hf O O O Ho O O O Ho O Ho O O O O Ti Ho Ho O O Ti Ho O O O", "tags": "101011100100100101101010100100100100001110111010000001001110011101100010112121111111211222211212121111211221211222221111112121111111211112211111111111111111111111111", "positions_angstrom": [[3.793, 1.21, 10.187], [4.858, 1.587, 7.869], [5.094, 6.985, 9.739], [4.294, 5.002, 6.947], [9.258, 5.078, 12.422], [3.438, 1.973, 11.629], [6.658, 5.285, 13.978], [9.667, 4.363, 6.351], [8.791, 8.791, 8.495], [1.824, 1.883, 11.666], [9.619, 6.216, 8.015], [8.195, 3.984, 6.972], [4.62, 5.95, 10.919], [8.882, 0.385, 5.4], [7.023, 5.058, 6.616], [8.537, 5.105, 10.956], [2.601, 3.229, 6.135], [2.944, 1.487, 16.154], [7.17, 0.698, 12.03], [2.325, 1.642, 6.236], [3.215, 8.116, 19.734], [7.65, 1.052, 6.246], [0.571, 8.008, 16.102], [9.894, 7.629, 8.751], [8.322, 1.224, 17.52], [5.708, 5.776, 7.204], [1.197, 8.036, 6.475], [3.786, 8.595, 12.305], [0.794, 8.129, 8.073], [0.125, 5.529, 6.921], [5.861, 8.247, 10.321], [8.999, 10.402, 8.5], [2.305, 1.253, 7.839], [5.697, 4.531, 12.924], [0.942, 1.291, 5.494], [7.701, 0.554, 7.798], [5.988, 5.991, 8.791], [3.509, 1.893, 8.746], [9.778, 1.174, 12.586], [1.081, 8.449, 11.963], [5.132, 4.494, 11.398], [0.524, 9.231, 5.623], [8.785, 0.988, 15.904], [3.172, 2.871, 15.23], [8.503, 2.599, 10.877], [8.339, 3.732, 8.569], [2.311, 8.457, 12.96], [3.242, 3.494, 8.756], [4.696, 9.592, 7.312], [5.389, 7.23, 6.542], [7.774, 2.646, 6.193], [4.857, 0.524, 6.611], [4.173, 8.086, 7.22], [6.264, 3.854, 10.413], [3.883, 7.493, 8.713], [3.593, 0.827, 5.627], [7.876, 3.855, 10.131], [5.146, 9.968, 21.161], [10.078, 7.883, 11.82], [1.544, 5.079, 7.581], [6.196, 0.616, 5.712], [1.954, 2.76, 14.178], [3.857, 3.515, 11.502], [10.002, 7.388, 10.308], [0.556, 6.672, 5.854], [9.114, 0.288, 10.07], [2.457, 7.024, 13.832], [10.387, 0.167, 5.98], [2.803, 8.039, 6.359], [2.924, 4.26, 7.35], [8.624, 1.085, 11.418], [10.269, 0.291, 7.59], [5.125, 2.989, 21.124], [8.612, 1.144, 21.524], [6.195, 4.735, 22.548], [2.51, 9.961, 17.898], [1.92, 6.481, 23.525], [5.145, 6.485, 21.107], [8.974, 8.899, 12.35], [1.649, 9.981, 19.776], [8.989, 4.677, 19.555], [4.06, 8.111, 17.872], [5.855, 8.285, 16.466], [8.592, 8.416, 21.554], [9.605, 1.232, 23.303], [4.989, 3.07, 17.959], [0.66, 8.203, 20.298], [6.193, 1.234, 22.556], [8.391, 2.982, 23.65], [3.249, 8.233, 23.487], [7.083, 6.487, 21.93], [3.007, 4.447, 15.914], [2.374, 6.344, 17.823], [1.92, 9.978, 23.529], [4.18, 8.227, 21.673], [7.083, 2.984, 21.931], [3.66, 4.564, 17.946], [8.389, 6.477, 23.646], [7.907, 6.509, 20.069], [7.658, 10.034, 19.616], [5.803, 0.941, 16.65], [3.144, 4.835, 19.854], [9.607, 4.733, 23.29], [3.246, 8.006, 16.082], [6.902, 9.883, 17.57], [3.245, 1.231, 23.476], [0.168, 2.975, 22.587], [8.358, 6.94, 15.597], [7.083, 9.985, 21.934], [8.575, 4.647, 21.584], [2.637, 6.509, 21.671], [8.388, 9.979, 23.656], [0.167, 6.48, 22.59], [0.167, 9.978, 22.598], [6.192, 8.234, 22.557], [0.88, 4.728, 24.363], [4.201, 4.739, 21.685], [4.194, 1.226, 21.656], [6.87, 6.491, 17.0], [1.624, 6.5, 19.784], [4.023, 1.171, 17.86], [10.13, 6.592, 18.602], [9.605, 8.233, 23.299], [9.145, 8.269, 19.585], [3.247, 4.734, 23.475], [8.04, 8.055, 17.844], [2.39, 2.992, 18.173], [3.307, 1.119, 19.782], [7.915, 4.922, 17.78], [10.086, 2.997, 18.927], [1.966, 6.373, 15.699], [2.642, 9.928, 21.65], [0.88, 1.233, 24.372], [9.203, 1.248, 19.523], [6.351, 6.875, 13.805], [5.96, 9.588, 13.711], [10.337, 0.927, 15.637], [1.919, 2.98, 23.523], [0.879, 8.227, 24.37], [10.181, 9.982, 18.85], [1.482, 3.047, 19.896], [7.724, 2.962, 19.892], [8.035, 10.04, 15.671], [2.644, 2.987, 21.66], [6.042, 1.251, 14.137], [5.055, 9.814, 18.387], [0.681, 1.213, 20.316], [8.156, 4.824, 13.586], [6.868, 3.078, 16.904], [0.534, 4.859, 20.269], [4.621, 8.084, 14.361], [0.234, 5.471, 16.023], [4.728, 2.793, 14.865], [2.255, 9.63, 14.059], [6.388, 4.978, 15.573], [9.832, 6.836, 16.703], [7.88, 8.501, 14.087], [5.37, 9.916, 11.492], [9.884, 6.541, 12.745], [4.346, 1.129, 12.636], [0.638, 2.366, 12.926], [1.496, 10.126, 15.941], [5.04, 6.231, 17.915], [10.431, 3.973, 12.546], [7.888, 2.124, 15.148]]}, "notes_on_the_results": {"known_limit": "Where our DFT code holds a lanthanide's 4f shell in the core, it uses pslibrary's PAW files with an added f projector. That projector was set by agreement with VASP, so a repeat in VASP isn't wholly independent. "}, "run_times": ["melt and quench of 2 cells with the learned potential PET-MAD, 64 runs (165 atoms): 2,099 to 6,058 s each on 4 vCPUs (AMD EPYC, Intel Xeon).", "r²SCAN relaxation in our DFT code, 128 runs (165 atoms): 140 to 911 s each on 16 vCPUs (AMD EPYC, Intel Xeon).", "HSE06 single point in our DFT code, 4 runs (165 atoms): 481 to 736 s each on 16 vCPUs (AMD EPYC)."]}